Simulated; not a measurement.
{"formula": "Hf3Al7", "space_group": "C2/m", "property": "electric field gradients and quadrupole couplings", "method": {"name": "r²SCAN", "program": "dft", "known_error": "In our tests on 74 crystals, 83 quadrupole couplings of various elements lay typically 10% from the measured ones, and within 25% four times in five, though small ones can be far off."}, "notes": ["The gradients are for atoms at rest. Vzz is the tensor's principal value of largest size. A coupling is the size of eQVzz/h, for the isotope's tabulated quadrupole moment Q (Stone, IAEA, INDC(NDS)-0833, 2021). A site's number counts its element's sites in the structure's order.", "Spin–orbit coupling is left out, which can move the gradients at and beside Hf. In our tests it moved some heavy elements' by next to nothing, and Bi's in Bi₂Se₃ by over half."], "caution": "Some of these results are doubtful; see the notes after them.", "structure": {"cell": {"a": 15.025, "b": 4.005, "c": 5.814, "beta": 99.62}, "sites": [["Hf", "2a", 0, 0, 0], ["Hf", "4i", 0.1886, 0, 0.5928], ["Al", "2c", 0, 0, 0.5], ["Al", "4i", 0.2056, 0, 0.1003], ["Al", "4i", 0.3955, 0, 0.7113], ["Al", "4i", 0.4029, 0, 0.2035]], "relaxed_in": "r²SCAN", "starting_structure": "a calculated one from the Alexandria database"}, "values": {"sites": {"Hf1": {"Vzz_1e21_V_per_m2": 1.39, "asymmetry": 0.74, "isotope": "177Hf", "quadrupole_coupling_size_MHz": 113, "highest_NQR_line_MHz": 22.8}, "Hf2": {"Vzz_1e21_V_per_m2": -4.69, "asymmetry": 0.1, "isotope": "177Hf", "quadrupole_coupling_size_MHz": 382, "highest_NQR_line_MHz": 81.8}, "Al1": {"Vzz_1e21_V_per_m2": 2.86, "asymmetry": 0.67, "Vzz_axis": "along b", "isotope": "27Al", "quadrupole_coupling_size_MHz": 10.1, "highest_NQR_line_MHz": 2.83}, "Al2": {"Vzz_1e21_V_per_m2": -2.11, "asymmetry": 0.01, "Vzz_axis": "towards a neighbouring Hf", "isotope": "27Al", "quadrupole_coupling_size_MHz": 7.49, "highest_NQR_line_MHz": 2.25}, "Al3": {"Vzz_1e21_V_per_m2": 2.53, "asymmetry": 0.35, "Vzz_axis": "at 82° to its shortest bond (to Hf)", "isotope": "27Al", "quadrupole_coupling_size_MHz": 8.96, "highest_NQR_line_MHz": 2.63}, "Al4": {"Vzz_1e21_V_per_m2": 3.12, "asymmetry": 0.12, "Vzz_axis": "at 86° to its shortest bond (to Hf)", "isotope": "27Al", "quadrupole_coupling_size_MHz": 11.1, "highest_NQR_line_MHz": 3.31}}}, "ground_state": {"method": "r²SCAN", "program": "dft", "energy_above_hull_meV_per_atom": 44, "magnetic_order": "none"}, "notes_on_the_results": {"notes": ["By Löwdin's projections, Al1's p orbital along the axis of Vzz holds 0.61 electrons, and the two across it 0.79 each on average; Al3's p orbital along the axis of Vzz holds 0.62 electrons, and the two across it 0.78 each on average; Al4's p orbital along the axis of Vzz holds 0.59 electrons, and the two across it 0.77 each on average. These counts move charge from anions to cations, so they compare only between sites with like neighbours, and to about 0.03 electron. In our tests an imbalance of under 0.2 electron followed the gradient poorly.", "At Hf1 and Hf2, a coarser mesh of k-points may change the gradient by up to a quarter, or by 0.04 × 10²¹ V/m² where it is small."]}, "run_times": {"this_property": ["r²SCAN single point with electric field gradients, 2 runs (10 atoms): 17 s (1,200 k-points) and 27 s (2,520 k-points) on 16 vCPUs (AMD EPYC).", "r²SCAN single point (10 atoms, 576 k-points): 15 s on 16 vCPUs (AMD EPYC).", "Together these used 16 vCPU-minutes."]}}